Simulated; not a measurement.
{"formula": "Cs", "space_group": "Fm-3m", "property": "sound speeds, the Debye temperature, and rough estimates of the thermal conductivity", "method": {"name": "Christoffel's equation for sound, starting from the crystal as relaxed in vdW-DF-cx", "program": "VASP 6.6.1", "in_general": "The elastic constants, from strained cells in the ground state's own method, give the speeds and the Debye temperature. Cahill's model gives the conductivity of a glass, and Slack's formula a rough one for the crystal, with no scattering calculated and the anharmonicity guessed from Poisson's ratio. In our test on 51 measured crystals, with r²SCAN's elastic constants, Slack's was typically off by a factor of 2.6, either way. The ground state's own program gives the stresses. Our own scripts fit the elastic constants to them, and apply the published formulas."}, "caution": "Some of these results are doubtful; see the notes after them.", "values": {"longitudinal_sound_speed_of_a_polycrystal_in_km/s": null, "shear_sound_speed_of_a_polycrystal_in_km/s": null, "Debye_mean_of_the_sound_speeds_in_km/s": null, "highest_sound_speed_in_any_direction_in_km/s": null, "lowest_sound_speed_in_any_direction_in_km/s": null, "acoustic_impedance_of_a_polycrystal_in_MRayl": null, "Debye_temperature_from_the_elastic_constants_in_K": null, "least_lattice_thermal_conductivity_at_300_K_by_Cahill's_model_in_W/(m_K)": null, "lattice_thermal_conductivity_at_300_K_by_Slack's_formula_in_W/(m_K)": null}, "structure": {"cell": {"a": 7.619}, "sites": [["Cs", "4a", 0, 0, 0]], "relaxed_in": "vdW-DF-cx", "starting_structure": "a calculated one from the Materials Project"}, "notes_on_the_results": {"notes": ["Sound, from the elastic constants by VASP's vdW-DF-cx: there are no speeds to give.", "Elastic constants in GPa (atoms relaxed under strains of about 2%): C₁₁ = 2.1, C₁₂ = 1.7, C₄₄ = 1.4.", "Hill's mean would give a bulk modulus of 1.9 GPa and a shear modulus of 0.7 GPa. Those may be far off, and don't count as results, since a strain in the proportions ε₁ = ε₂ = −0.5, ε₃ = 1 costs too little to tell whether the crystal is mechanically stable."]}, "run_times": {"this_calculation": ["The learned potential PET-OMat, finite-difference Hessian to precondition DFT's relaxation, 2 runs (1 atom): 1 s each on 4 vCPUs (AMD EPYC).", "VASP, vdW-DF-cx relaxation in a fixed cell for the elastic constants, 2 runs (1 atom, 15×15×15 k-mesh, 1 step): 2.4 min each on 16 vCPUs (AMD EPYC).", "Together these used 77 vCPU-minutes."]}}